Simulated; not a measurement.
{"reaction": "AlCl2(NiPr2) → AlCl2(NHiPr) + propene", "what": "Loss of an alkene from NiPr2 in dichloro(diisopropylamido)aluminium, in the gas", "ligands": {"NiPr2": "diisopropylamido", "NHiPr": "isopropylamido"}, "about": "Each species is calculated as one uncharged molecule in vacuum, in its lowest form found, whatever its form in a real solid, liquid or vapour. Molecules are chosen to fill series, and some have never been made.", "series": ["Loss of an alkene from NiPr2 in MCl2(NiPr2), in the gas", "Loss of an alkene from X in AlCl2X, in the gas", "Loss of an alkene from NiPr2 in Al(NiPr2)Z2, in the gas"], "method": {"program": "The DFT code, in Gaussian basis sets, with all electrons and scalar relativity (X2C).", "structures": "Shapes, conformers and spins were searched with the learned potential OrbMol-v2. The lowest few of each spin were then relaxed in PBE0-D3(BJ), which also gave the harmonic vibrations. That used x2c-TZVPPall on C and H, and the energies' basis on other atoms.", "energies": "Single points on those structures, each with a search for lower electronic states, in x2c-TZVPPall (quadruple zeta from K on) with added diffuse functions, and with no counterpoise correction. Open shells are unrestricted, and so is a singlet where that lowers it. Each species has the spin that is lowest in ωB97M-V, which is the main method. ωB97M(2) is a double hybrid.", "CCSD(T)": "On restricted Hartree–Fock orbitals, in x2c-TZVPPall, plus MP2's change on going to x2c-QZVPPall with added diffuse functions. Hf to Hg instead have cc-pwCVTZ-PP and cc-pwCVQZ-PP, with core potentials. The valence is correlated, with any shells just under it, and the rest is frozen. It isn't extrapolated to a complete basis.", "thermal_terms": "An ideal gas at 1 bar, of rigid rotors with PBE0-D3(BJ)'s unscaled harmonic vibrations. The entropy of modes under about 100 cm⁻¹ is damped by Grimme's formula. Only one conformer counts, so entropies and free energies of floppy molecules are rough. All the methods share these terms, and the spin–orbit shift.", "charges_and_bond_orders": "Intrinsic charges and spin populations come from the DFT code's own form of intrinsic atomic orbitals, and bond orders are Wiberg–Mayer indices in similar orbitals.", "spin_orbit_coupling": "Only degenerate radicals' first-order lowering is counted, from their PBE0 orbitals, or for a free atom from the DFT code's built-in PBE atom."}, "check_against_measurements": "This kind of step is unchecked, as the check had no such case. On 16 measured enthalpies of reductive elimination (of H2, CH4, SiH4 or a halogen, mostly from groups 13 and 14), ωB97M-V is off by a mean of 11 kJ/mol (3.7%), and passes the marks that were set beforehand.", "check_of_the_search": "Of 139 random reactions that were searched again, with 2.5 times the effort and other random starts, 0 of 263 species and 2 of 32 saddles came out over 4 kJ/mol lower. The largest fall in a barrier was 41 kJ/mol (13%). The reaction enthalpies moved by a mean of 0.1 kJ/mol (0.04%). That leaves out 1 whose repeat hadn't ended.", "products_less_reactants": {"enthalpy_at_298_K_kJ_per_mol": {"ωB97M-V": 61.3, "PBE0-D3(BJ)": 69.9, "r²SCAN-D4": 60.0, "ωB97M(2)": 63.2, "CCSD(T)": 59.1}, "agreement": "The 5 values agree on its sign. They span 11 kJ/mol, or 17% of ωB97M-V's.", "its_parts_kJ_per_mol": {"ωB97M-V electronic energy": 71.5, "spin–orbit shift": 0.0, "PBE0-D3(BJ) zero-point energy": -13.0, "heating to 298 K": 2.7}, "PBE0-D3(BJ)_entropy_at_298_K_J_per_mol_K": 193, "ωB97M-V_Gibbs_energy_at_1_bar_kJ_per_mol": {"298 K": 4, "500 K": -36, "700 K": -75}, "D3(BJ)_dispersion's_part_of_PBE0's_value_kJ_per_mol": 22.3}, "barrier": {"path": "One step, in the reactant's spin, in which a hydrogen moves from the alkyl group's second carbon to the ligand's donor atom, whose bond to that group breaks. No other mechanism was searched, and one may be faster.", "search": "It's the lowest found in 32 tries with the learned potential OrbMol-v2, refined in PBE0-D3(BJ). Only the potential's own saddle, which lies close by, was followed downhill to both sides.", "check_against_measurements": "This kind of step is unchecked, as the check had no such case. A check on 9 measured activation energies (of β-hydride elimination from alkyls of B, Al and Ga, and of the decay of SiH4, Si2H6 and GeH4) missed its marks, as only 5 gave a saddle in PBE0. With ωB97M-V added for such saddles, 9 of the same cases give one, and ωB97M-V is off by a mean of 10 kJ/mol (6.3%), and most on Si2H6, whose saddle lies under its products. Its changes between like molecules are 83% off, and too few are clear for a verdict.", "from_the_separate_reactants_to_the_saddle_without_tunnelling": {"enthalpy_at_298_K_kJ_per_mol": {"ωB97M-V": 290.2, "PBE0-D3(BJ)": 280.3, "r²SCAN-D4": 277.2, "ωB97M(2)": 294.5, "CCSD(T)": 295.1}, "agreement": "The 5 values agree on its sign. They span 18 kJ/mol, or 6% of ωB97M-V's.", "its_parts_kJ_per_mol": {"ωB97M-V electronic energy": 309.2, "spin–orbit shift": 0.0, "PBE0-D3(BJ) zero-point energy": -18.8, "heating to 298 K": -0.3}, "PBE0-D3(BJ)_entropy_at_298_K_J_per_mol_K": 3, "ωB97M-V_Gibbs_energy_at_1_bar_kJ_per_mol": {"298 K": 289, "500 K": 289, "700 K": 288}, "D3(BJ)_dispersion's_part_of_PBE0's_value_kJ_per_mol": -3.4}, "saddle_in_PBE0-D3(BJ)": {"imaginary_wavenumber_cm⁻¹": 923, "breaking": [{"bond": "C–H", "length_Å": 1.754, "order": 0.28}, {"bond": "N–C", "length_Å": 1.56, "order": 0.84}], "forming": [{"bond": "N–H", "length_Å": 1.138, "order": 0.57}], "moving_hydrogen's_intrinsic_charge_e": 0.29, "centre's_intrinsic_charge_e": 1.08, "atoms_Å": "Al 0.000 0.000 0.000; Cl 0.724 -0.404 1.917; Cl 0.384 1.871 -0.817; C -1.055 -2.234 -2.870; C -0.412 -2.206 -1.529; C 0.999 -1.652 -1.590; N -1.237 -1.086 -0.825; C -2.523 -1.510 -0.235; C -2.359 -2.392 0.985; C -3.338 -0.268 0.071; H -1.494 -0.836 -1.905; H -1.832 -2.989 -2.976; H -0.350 -2.296 -3.699; H -0.446 -3.091 -0.885; H 1.449 -1.441 -0.593; H 1.695 -2.369 -2.024; H 1.026 -0.761 -2.229; H -3.028 -2.073 -1.030; H -1.776 -3.287 0.769; H -1.869 -1.858 1.802; H -3.342 -2.713 1.334; H -4.329 -0.542 0.435; H -3.457 0.354 -0.817; H -2.860 0.332 0.854"}}, "rates": {"method": "Transition-state theory for this one path, with no tunnelling or recrossing. It's capped where the step or its reverse would outrun the collisions of hard spheres 5 Å across. It's the forward rate alone, in the high-pressure limit, so a small molecule at a reactor's pressure can be far slower, and a surface far faster. The rates aren't checked against measurements, and an error of 10 kJ/mol changes one 8-fold at 300 °C. The methods share their entropies, whose error can be tenfold too, and isn't in the spread.", "200 °C": {"log10_of_the_rate_per_s": {"ωB97M-V": -18.9, "PBE0-D3(BJ)": -17.8, "r²SCAN-D4": -17.5, "ωB97M(2)": -19.4, "CCSD(T)": -19.4}, "spread_across_methods_in_powers_of_ten": 2.0, "in_ωB97M-V": {"set_by": "the saddle", "ΔH_kJ_per_mol": 290, "log10_of_the_prefactor_of_exp(−ΔH/RT)_per_s": 13.2}}, "300 °C": {"log10_of_the_rate_per_s": {"ωB97M-V": -13.2, "PBE0-D3(BJ)": -12.3, "r²SCAN-D4": -12.1, "ωB97M(2)": -13.6, "CCSD(T)": -13.7}, "spread_across_methods_in_powers_of_ten": 1.6, "in_ωB97M-V": {"set_by": "the saddle", "ΔH_kJ_per_mol": 290, "log10_of_the_prefactor_of_exp(−ΔH/RT)_per_s": 13.2}}, "400 °C": {"log10_of_the_rate_per_s": {"ωB97M-V": -9.2, "PBE0-D3(BJ)": -8.5, "r²SCAN-D4": -8.2, "ωB97M(2)": -9.6, "CCSD(T)": -9.6}, "spread_across_methods_in_powers_of_ten": 1.4, "in_ωB97M-V": {"set_by": "the saddle", "ΔH_kJ_per_mol": 290, "log10_of_the_prefactor_of_exp(−ΔH/RT)_per_s": 13.3}}}, "species": [{"species": "AlCl2(NiPr2)", "name": "dichloro(diisopropylamido)aluminium", "formula": "C6H14AlCl2N", "spin": "singlet", "starts_relaxed": {"by the learned potential": 32, "by DFT, until clearly higher": 2}, "in_PBE0-D3(BJ)": {"bonds_to_the_centre": [{"ligand": "Cl", "count": 2, "distances_Å": {"Al–Cl": 2.089}, "bond_order": 0.93, "relaxed_force_constant_N_per_m": 259, "ligand's_intrinsic_charge_e": -0.36}, {"ligand": "NiPr2", "count": 1, "distances_Å": {"Al–N": 1.758}, "bond_order": 0.94, "relaxed_force_constant_N_per_m": 407, "ligand's_intrinsic_charge_e": -0.32}], "angles_degrees": {"Cl–Al–Cl": [116], "Cl–Al–N": [120, 124]}, "centre's_charge_e": {"intrinsic": 1.05, "Bader": 2.4}, "dipole_moment_D": 2.77, "highest_filled_level_eV": -6.72, "orbital_gap_eV": 5.97, "zero_point_energy_kJ_per_mol": 522.4, "entropy_at_298_K_J_per_mol_K": 481, "strongest_harmonic_infrared_bands_[cm⁻¹,km/mol]": [[597, 164], [1013, 61], [1213, 118], [3124, 104], [3131, 88]], "atoms_Å": "Al 0.000 0.000 0.000; Cl 1.568 0.946 -1.005; Cl -0.470 0.743 1.895; C -0.922 -0.973 -3.104; C -0.677 -1.959 -1.971; C 0.707 -2.586 -2.067; N -0.910 -1.352 -0.658; C -1.993 -1.942 0.138; C -3.355 -1.777 -0.525; C -1.718 -3.395 0.503; H -1.929 -0.559 -3.043; H -0.806 -1.458 -4.076; H -0.208 -0.146 -3.061; H -1.406 -2.767 -2.083; H 0.856 -3.316 -1.270; H 0.842 -3.090 -3.027; H 1.486 -1.823 -1.982; H -2.026 -1.380 1.077; H -3.562 -0.725 -0.722; H -3.411 -2.318 -1.472; H -4.143 -2.167 0.122; H -2.505 -3.779 1.155; H -0.764 -3.488 1.024; H -1.685 -4.036 -0.382"}}, {"species": "AlCl2(NHiPr)", "name": "dichloro(isopropylamido)aluminium", "formula": "C3H8AlCl2N", "spin": "singlet", "starts_relaxed": {"by the learned potential": 32, "by DFT, until clearly higher": 2}, "in_PBE0-D3(BJ)": {"bonds_to_the_centre": [{"ligand": "Cl", "count": 2, "distances_Å": {"Al–Cl": 2.083}, "bond_order": 0.94, "relaxed_force_constant_N_per_m": 267, "ligand's_intrinsic_charge_e": -0.37}, {"ligand": "NHiPr", "count": 1, "distances_Å": {"Al–N": 1.746}, "bond_order": 0.94, "relaxed_force_constant_N_per_m": 429, "ligand's_intrinsic_charge_e": -0.35}], "angles_degrees": {"Cl–Al–Cl": [120], "Cl–Al–N": [120]}, "centre's_charge_e": {"intrinsic": 1.09, "Bader": 2.41}, "dipole_moment_D": 2.46, "highest_filled_level_eV": -7.29, "orbital_gap_eV": 6.4, "zero_point_energy_kJ_per_mol": 300.1, "entropy_at_298_K_J_per_mol_K": 410, "strongest_harmonic_infrared_bands_[cm⁻¹,km/mol]": [[536, 71], [611, 174], [1149, 79], [1198, 95], [1433, 69]], "atoms_Å": "Al 0.000 0.000 0.000; Cl -0.750 1.944 -0.007; Cl -0.851 -1.448 -1.233; C 3.472 -1.616 0.812; C 2.003 -1.707 1.195; C 1.832 -2.243 2.608; N 1.340 -0.419 1.037; H 3.994 -0.917 1.472; H 3.962 -2.588 0.899; H 3.585 -1.262 -0.213; H 1.513 -2.403 0.505; H 0.776 -2.335 2.863; H 2.303 -3.222 2.718; H 2.296 -1.565 3.331; H 1.743 0.290 1.634"}}, {"species": "propene", "name": "propene", "formula": "C3H6", "smiles": "C=CC", "spin": "singlet"}], "run_times": ["search over shapes, conformers and spins, with the learned potential OrbMol-v2, 3 runs (9 to 24 atoms): 18 to 181 s each on 4 vCPUs (AMD EPYC).", "PBE0-D3(BJ) relaxations and vibrations, in the DFT code, 2 runs (15 to 24 atoms): 142 to 259 s each on 8 vCPUs (AMD EPYC).", "single points in four functionals, with PBE0's charges and bond orders, in the DFT code, 3 runs (15 to 24 atoms): 82 to 183 s each on 8 vCPUs (AMD EPYC).", "PBE0-D3(BJ) relaxations and vibrations, in the DFT code (9 atoms): 12 s on 4 vCPUs (AMD EPYC).", "single points in four functionals, with PBE0's charges and bond orders, in the DFT code (9 atoms): 27 s on 4 vCPUs (AMD EPYC).", "CCSD(T) in a triple-zeta basis, and MP2 in a quadruple-zeta one, in the DFT code (24 atoms): 26 s on one H100.", "CCSD(T) in a triple-zeta basis, and MP2 in a quadruple-zeta one, in the DFT code (15 atoms): 160 s on 16 vCPUs (AMD EPYC).", "CCSD(T) in a triple-zeta basis, and MP2 in a quadruple-zeta one, in the DFT code (9 atoms): 7 s on 8 vCPUs (AMD EPYC).", "search for the saddle point, with the learned potential OrbMol-v2 (24 atoms): 526 s on 4 vCPUs (AMD EPYC).", "PBE0-D3(BJ) saddle search and vibrations, in the DFT code (24 atoms): 264 s on 8 vCPUs (AMD EPYC).", "CCSD(T) in a triple-zeta basis, and MP2 in a quadruple-zeta one, in the DFT code (24 atoms): 23 s on one H200."]}